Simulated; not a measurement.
{"formula": "YCr2Si2C", "space_group": "P4/mmm", "property": "phonon-limited electrical resistivity", "method": {"name": "An attempt at harmonic phonons and their coupling to each spin's electrons by linear response in PBEsol, without spin–orbit coupling, and then at the Boltzmann equation with the spins held as they came out, whose result our own script scales to the converged plasma energies", "program": "dft"}, "notes": ["Magnons and disorder of the spins are left out. They add to the resistivity and mix the two spins' currents, the more so the nearer the ordering temperature is, which isn't calculated here.", "These numbers are for spins that are held in order, which can itself make directions differ. If the real crystal orders only below 300 K, or not at all, then at 300 K its current isn't polarised, and any disordered moments may scatter more than the phonons do.", "It's in PBEsol since we don't run r²SCAN's linear response on magnets.", "The remaining notes are on the crystal's structure and ground state.", "r²SCAN puts the magnetic metals Cr, Fe and Co too low in energy beside many of their compounds, so one that has been made can seem unstable, most of all where that element is among its competing phases.", "r²SCAN can give a metal moments that are too large, or that the real one lacks, and can choose the wrong order."], "caution": "Some of these results are doubtful; see the notes after them.", "values": {"resistivity_300K_microohm_cm": null}, "structure": {"cell": {"a": 3.949, "c": 5.343}, "sites": [["Y", "1a", 0, 0, 0], ["Cr", "2e", 0, 0.5, 0.5], ["Si", "2h", 0.5, 0.5, 0.2229], ["C", "1b", 0, 0, 0.5]], "relaxed_in": "r²SCAN", "starting_structure": "a calculated one from the Materials Project"}, "ground_state": {"method": "r²SCAN", "program": "dft", "energy_above_hull_meV_per_atom": 21, "magnetic_order": "antiferromagnetic"}, "notes_on_the_results": {"notes": ["No value is given. PBEsol loses or turns 73% of its moments, so the response would be of another state than the ground state's. Either state may be the real one.", "Its Fermi surface has features that are too fine for the mesh. There were 2 runs, in which the phonons' mesh, the k-points and the Fermi surface's mesh stood for supercells of the following widths. At 11, 33 and 89 Å, the Fermi surface wasn't well resolved. At 11, 33 and 133 Å, the same happened. No larger mesh was tried, by our limits on a calculation's memory and time. Its Fermi surface has features that are too fine for the mesh. The run's numbers follow all the same. They may be far off.", "The DFT code relaxed the crystal again in PBEsol, starting from the ground state's magnetic order, where its volume is 4.6% smaller and its cell's proportions change by 2%. The moments within its atoms' spheres are 74% below the ground state's. Linear response gave its harmonic phonons and their coupling to each spin's electrons, on a mesh that stands for a supercell 11 Å wide.", "With the spins held as they came out, the Boltzmann equation gives a perfect crystal 67.8 μΩ cm from phonons at 300 K, as the inverse of its mean conductivity. It is 61.5 in the plane of a and b, and 85.3 along c. The mean free path, weighted by the current, is 3.32 nm.", "Carriers, in PBEsol: those of each spin have a plasma energy of 1.88 eV and 0.52 states per eV per atom, with λ = 0.70 and λ_tr = 0.72. λ_tr counts each collision by how much it turns the current.", "The two spins conduct alike along every direction, so the current isn't polarised.", "By Drude's formula, the resistivity is scaled from the plasma energies on the Fermi surface's mesh to the converged ones. On half as many points along each axis of that mesh, it differs by up to 3%. For a spin that carries much of the current, the density of states on the mesh for the Fermi surface is 37% above the converged one, so λ is probably about as much too high. These numbers are from the run at 11, 33 and 133 Å. At q = (0, 0, 0.25), q = (0.5, 0, 0.25) and q = (0.5, 0.5, 0.25) in the reciprocal axes of the cell that is given, where a distortion would double the magnetic cell, the phonons are merely interpolated, so an instability there could be missed."], "on_the_method": {"known_error": "It leaves out magnons and disorder of the spins, and in our tests it gave 0.24 to 0.79 times the measured resistivities of seven magnets that are ordered at 300 K, and Fe's current a polarisation of 21%, against 77% measured in a film (arXiv:2412.20531). Those runs had passed the checks that this one failed."}}, "run_times": {"this_property": ["PBEsol single point, 2 runs (12 atoms, spin-polarised): 15 s (64 k-points) and 46 s (588 k-points) on 4 vCPUs (Intel Xeon).", "PBEsol relaxation (12 atoms, 256 k-points, spin-polarised, 6 steps): 18 s on 16 vCPUs (Intel Xeon).", "PBEsol DFPT electron–phonon coupling with its ground state and Boltzmann resistivity, 2 runs (12 atoms, 216 k-points, 8-point q-mesh, spin-polarised): 16 min (4,096-point fine k- and q-mesh) and 56 min (13,824-point fine k- and q-mesh) on 60 vCPUs (Intel Xeon).", "Together these used 73 vCPU-hours."]}}